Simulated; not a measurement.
{"formula": "CuV2O6", "space_group": "C2/m", "property": "vacancy", "of": {"defect": "V vacancy", "charge": 0}, "method": {"name": "r²SCAN supercell, relaxed in a fixed cell", "program": "dft", "known_error": "In 25 pure metals the vacancy's energy was 0.3 eV from the measured one on average and up to 1.1 eV off, and five vacancies other than O's in compounds with a gap were 0.2 to 1.1 eV too low; no alloy or metallic compound was checked, and of magnetic compounds only two oxides, whose O vacancies were 0.3 and 0.9 eV too high."}, "notes": ["It is in an antiferromagnetic supercell of 108 atoms that repeats every 10.5 Å.", "In the compound the chemical potential of V is at most its element's, and wherever it is lower, the vacancy costs less by as much.", "Only the neutral defect was calculated, though in a crystal with a gap a charged one may cost less.", "The remaining notes are on the crystal's structure and ground state.", "r²SCAN can choose the wrong magnetic order, or give one to a crystal that really has none."], "caution": "The crystal's structure or ground state is in some doubt; see the notes after the results.", "structure": {"cell": {"a": 9.199, "b": 3.502, "c": 6.507, "beta": 109.02}, "sites": [["Cu", "2a", 0, 0, 0], ["V", "4i", 0.1986, 0, 0.6646], ["O", "4i", 0.0372, 0, 0.7337], ["O", "4i", 0.3033, 0, 0.4278], ["O", "4i", 0.3464, 0, 0.892]], "relaxed_in": "r²SCAN", "starting_structure": "a calculated one from the Open Quantum Materials Database"}, "values": {"formation_energy_with_its_atom_put_in_its_element_eV": 11.54, "the_same_with_no_atom_moved_eV": 16.17, "element_as": "bcc V (space group Im-3m)", "change_of_net_moment_muB": 1.0}, "ground_state": {"method": "r²SCAN", "program": "dft", "energy_above_hull_meV_per_atom": 8, "magnetic_order": "antiferromagnetic"}, "notes_on_the_results": {"notes": ["Relaxing moves the nearest atoms: 4 O by between 0.77 Å inwards and 0.15 Å outwards. That counts only the distance from the site, and the whole move is up to 1.66 Å. The distances that shorten by 0.4 Å or more, to under 3.6 Å, are 2 O–O from 2.71 to 1.35 Å, 1 O–V from 3.87 to 2.86 Å, 1 Cu–O from 3.48 to 2.79 Å, 1 O–V from 3.92 to 3.46 Å, 1 O–O from 2.71 to 2.24 Å, 1 O–O from 3.50 to 3.05 Å and 4 more, which may include new bonds.", "The crystal's gap in r²SCAN is 1.22 eV, and the vacancy leaves no level deep in it, and no free electrons or holes. Its empty levels lie down to about 0.2 eV under the conduction band.", "The vacancy is set against the supercell relaxed without it, which lies 0.17 eV under the undistorted crystal. A learned potential (PET-OMat) finds the crystal itself ready to distort, as DFT does, so DFT started from the undistorted crystal. There was no general search for other minima, and one may be lower. Ten further starting structures for DFT had a new bond or two between the vacancy's anions, or one anion moved into the empty site. One of the second kind gave the lowest form. Its lead over the other forms may include the crystal's own gain. Also relaxed: the same site from a starting structure with an anion in the empty site, 0.11 eV higher (its largest move is O's 1.48 Å and its shortest new contact is O–O at 1.32 Å); the same site from a starting structure with bonded anions, 0.58 eV higher (its largest move is O's 1.34 Å and its shortest new contact is O–O at 1.21 Å); the same site from a starting structure with bonded anions, 0.67 eV higher (its largest move is O's 1.17 Å and its shortest new contact is O–O at 1.23 Å); the same site from a starting structure with bonded anions, 0.90 eV higher; the same site from a starting structure with bonded anions, 1.02 eV higher; the same site from a starting structure with an anion in the empty site, 2.17 eV higher; the same site from a starting structure with bonded anions, 2.70 eV higher; the same site from a starting structure with bonded anions, 3.05 eV higher; the same site from the undistorted crystal, 3.64 eV higher.", "The remaining notes are on the crystal's structure and ground state.", "The crystal lies 8 meV per atom above another structure of this formula, one from the Materials Project in space group P-1.", "Without a U, the gap in r²SCAN of a compound with moments on an open d shell can be several times too narrow."]}, "run_times": {"this_property": ["The learned potential PET-OMat, relaxations of a supercell with a vacancy (107 atoms, 1 defect position): 2.7 min on 16 vCPUs (AMD EPYC).", "r²SCAN relaxation in a fixed cell, 12 runs (6 k-points, spin-polarised): from 3.3 min (108 atoms, 7 steps) to 11 min (107 atoms, 21 steps) on 16 vCPUs (Intel Xeon), summing to 74 min.", "r²SCAN single point, 6 runs (spin-polarised): from 11 s (18 atoms, 90 k-points) to 3.6 min (108 atoms, 15 k-points) on 16 vCPUs, summing to 14 min.", "r²SCAN single point (18 atoms, 36 k-points, spin-polarised): 16 s on 4 vCPUs (AMD EPYC).", "Together these used 24 vCPU-hours.", "Its runs, timed or not, include those on the perfect crystal, but not any shared ones behind its element's energy."]}}